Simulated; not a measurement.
{"formula": "Ca2CoRh2Ir2B4", "space_group": "Fmmm", "property": "optical response and colour of a metal", "method": {"name": "r²SCAN", "program": "dft", "known_error": "In our tests on 21 metals, its reflectance near 633 nm missed the measured one by 4 percentage points in the median, but by 19 to 28 in copper, TiN and AuAl₂, and in an earlier test by 38 in VN."}, "notes": ["The spectrum is that of independent particles, without local fields or spin–orbit coupling. The free electrons' damping isn't calculated, but taken as 0.1 eV. The transitions between bands are smeared by 0.1 eV, and their lifetimes, which would smooth peaks and dips, are left out.", "A reflectance is a flat surface's at normal incidence, and the colour is that of its mirror reflection in daylight. They and ε are means over polarisations. The film is free-standing and has that mean ε, and the sunlight is AM1.5G. The sphere is far smaller than the wavelength, and a value for a range is a mean over photon energy.", "The lowest plasmon is taken as the first energy at which ε₁ rises through zero with an ε₂ under 2, or under 5 if that zero is sharp. The strongest peak of energy loss can lie far higher. Over 8 eV ε₁ often grazes zero, so the plasmon can be many eV wide, and another zero could have counted. Its energy hasn't been tested against measurement.", "The remaining notes are on the crystal's structure and ground state.", "r²SCAN puts the magnetic metals Cr, Fe and Co too low in energy beside many of their compounds, so one that has been made can seem unstable, most of all where that element is among its competing phases."], "structure": {"cell": {"a": 5.455, "b": 9.386, "c": 11.213}, "sites": [["Ca", "8i", 0, 0, 0.3618], ["Co", "4a", 0, 0, 0], ["Rh", "8e", 0.25, 0.25, 0], ["Ir", "8f", 0.25, 0.25, 0.25], ["B", "16m", 0, 0.15, 0.1307]], "relaxed_in": "r²SCAN", "starting_structure": "a calculated one from the Open Quantum Materials Database"}, "values": {"unscreened_plasma_energy_of_free_electrons_eV": 3.21, "least_unscreened_plasma_energy_over_polarisations_eV": 2.44, "polarisation_of_plasmon_and_onset": "along c", "lowest_plasmon_eV": 14.02, "interband_onset_eV": null, "reflectance_percent": {"450 nm": 45, "550 nm": 48, "633 nm": 52, "650 nm": 52}, "permittivity_at_633_nm": {"ε1": 3.5, "ε2": 20}, "interband_ε2": {"0.5 eV": 15, "0.75 eV": 14, "1 eV": 20, "1.25 eV": 21, "1.5 eV": 22, "2 eV": 19, "3 eV": 12, "5 eV": 7.3}, "colour_CIELAB": {"L*": 75, "a*": 1, "b*": 3, "C*": 3}, "sunlight_absorbed_by_an_opaque_piece_percent": 50, "daylight_through_a_10_nm_film_percent": 25, "width_of_hyperbolic_range_eV": 0.0, "absorption_of_a_small_sphere_in_water_um2_per_um3": {"400 to 700 nm": 15, "700 to 1350 nm": 4.6}, "mean_interband_ε2_from_800_to_2500_nm": 19}, "ground_state": {"method": "r²SCAN", "program": "dft", "energy_above_hull_meV_per_atom": 45, "magnetic_order": "none"}, "notes_on_the_results": {"notes": ["The free electrons' plasma energy is 3.21 eV (3.1 along a, 2.4 along b and 3.9 along c). The plasmon is given for light polarised along c, where the crystal conducts best. That polarisation's ε₁ first rises through zero at 0.72 eV, but with an ε₂ of 12 that is too damped to count as a plasmon. The lowest zero that is sharp, or has little loss, is the plasmon at 14.02 eV.", "Up to 8 eV, the mean ε₂ of the transitions between bands has a local peak of 22 at 1.4 eV. For light polarised along c, the ε₂ of the transitions between bands is already over 1 at 0.3 eV, the lowest energy that is looked at, so no onset is given. A clear window, in which it stays under 1 just above the plasmon, is looked for only where the plasmon lies under 5 eV.", "At 633 nm, by axis, ε is 1.3 + 14i along a, −2.2 + 23i along b and 12 + 23i along c. Depending on the polarisation, it reflects 46% along a, 58% along b and 51% along c, a contrast of 11 points by the unrounded values.", "The absorption of a small sphere of it in water has no strong, clear peak between 0.5 and 5 eV, but rises to 47 μm² per μm³ by 5 eV. The sphere's plasmon needs ε₁ near −3.5 and a small ε₂.", "From 1.92 eV to 4.31 eV, ε₁ is negative for one polarisation and positive for another, and that is the widest of several such stretches. But to count as hyperbolic it has to be larger in size than ε₂ in both, and no such range is 0.05 eV wide. Within that stretch it comes nearest at 3.13 eV, where ε is 2.3 + 11i along a, 1.3 + 7.7i along b and −2.6 + 13i along c."]}, "run_times": {"this_property": ["r²SCAN single point with independent-particle optics (11 atoms, 384 k-points, 192-point k-mesh for the optics, 140 bands, k·p interpolation between the k-points): 97 s on 4 vCPUs (AMD EPYC)."]}}